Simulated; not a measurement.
{"formula": "Mg2GeSe4", "space_group": "Pnma", "property": "relaxed structure and ground state", "method": {"name": "PBE+D3", "program": "dft", "in_general": "The crystal is relaxed with density functional theory in a plane-wave PAW code, using PBE+D3, with spin. That is PBE, a GGA functional, with the D3(BJ) correction for dispersion forces. DFT starts from a learned potential's guess (PET-MAD or PET-OMat) where that lies near the starting structure, and from the starting structure too where the guess goes far. A few collinear magnetic orders are tried wherever a moment survives, and the relaxation keeps the starting symmetry unless such an order lowers it. All this is at 0 K, for perfectly ordered crystals, without zero-point energy, spin–orbit coupling or a Hubbard U."}, "structure": {"cell": {"a": 13.367, "b": 7.778, "c": 6.316}, "sites": [["Mg", "4a", 0, 0, 0], ["Mg", "4c", 0.231, 0.25, 0.4961], ["Ge", "4c", 0.4118, 0.25, 0.9098], ["Se", "4c", 0.0736, 0.25, 0.7509], ["Se", "4c", 0.4072, 0.25, 0.281], ["Se", "8d", 0.1694, 0.5121, 0.2422]], "relaxed_in": "PBE+D3", "starting_structure": "a calculated one from the Materials Project", "before_relaxation": {"space_group": "Pnma", "cell": {"a": 13.5, "b": 7.854, "c": 6.338}, "sites": [["Mg", "4a", 0, 0, 0], ["Mg", "4c", 0.2308, 0.25, 0.4973], ["Ge", "4c", 0.4114, 0.25, 0.9104], ["Se", "4c", 0.0708, 0.25, 0.7481], ["Se", "4c", 0.4071, 0.25, 0.2784], ["Se", "8d", 0.1681, 0.5156, 0.245]]}}, "values": {"volume_Å3_per_atom": 23.45, "density_g_per_cm3": 4.42, "formation_energy_eV_per_atom": -0.848, "band_gap_eV": 1.36, "least_direct_gap_eV": 1.5, "magnetic_order": "none"}, "notes_on_the_results": {"notes": ["Relaxed Mg₂GeSe₄: space group Pnma, 28 atoms in the primitive cell, 23.45 Å³ per atom, 4.42 g/cm³", "Neighbours: Mg1 has 6 Se (4 at 2.69 and 2 at 2.73 Å) [MgSe₆ octahedron, angles 83 to 97°]. Mg2 has 6 Se (1 at 2.65, 3 at 2.72 and 2 at 2.76 Å) [MgSe₆ octahedron, angles 82 to 97°]. Ge has 4 Se (1 at 2.35 and 3 at 2.39 Å) [GeSe₄ tetrahedron, angles 101 to 117°]. Se1 has 1 Ge at 2.39 Å and 3 Mg (1 at 2.65 and 2 at 2.69 Å). Se2 has 1 Ge at 2.35 Å and 3 Mg (2 at 2.69 and 1 at 2.72 Å). Se3 has 1 Ge at 2.39 Å and 3 Mg (1 at 2.72, 1 at 2.73 and 1 at 2.76 Å). The shortest Mg–Ge distance is 3.44 Å and Mg–Mg 3.89 Å.", "Formation energy: −0.848 eV per atom, from hcp Mg (space group P6_3/mmc), Ge (space group Fd-3m) and trigonal Se (space group P3_121).", "Magnetism: no moments survive from a start with parallel spins.", "Band gap (PBE+D3): 1.36 eV, indirect, from Γ to a point near k = (0, 0, 0.33). The least direct gap is 1.50 eV, at a point near k = (0, 0, 0.31). Here k is in the reciprocal axes of the conventional cell."]}, "run_times": {"this_calculation": ["The learned potential PET-MAD, first guess at the structure, which DFT may not use (28 atoms): 11 s on 4 vCPUs (Intel Xeon).", "PBE+D3 single point, 2 runs (28 atoms): 32 s (72 k-points) and 41 s (18 k-points, spin-polarised) on 4 vCPUs (AMD EPYC).", "PBE+D3 relaxation (28 atoms, 18 k-points, 6 steps): 19 s on 16 vCPUs (AMD EPYC).", "PBE+D3 single point with band energies, 2 runs (28 atoms, 18 k-points): 16 s (bands at 23 k-points) and 25 s (bands at 37 k-points) on 16 vCPUs (AMD EPYC).", "s-dftd3, D3 dispersion energies at several volumes (28 atoms): 1 s on 4 vCPUs (AMD EPYC).", "Together these used 22 vCPU-minutes."]}}